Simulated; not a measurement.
{"series": "P in the voids of amorphous equal alloys of Ta", "what_changes": "the other metal", "about": "These values are gathered from the members' own records, and the series may have further members that aren't given here. A pair of members is compared in the methods that have both. The methods disagree on it if two put it in opposite orders, each by more than any stated margin, and it's otherwise too close to tell if one is within that margin. Signs are counted likewise. A percentage is null where the mean size is within the margin. Agreement between methods doesn't show that they're right.", "quantities": [{"quantity": "the mean solution energy of an extra atom that was put into a void, against its element, in eV", "methods_and_checks": ["Plane-wave PAW DFT, on paths that a learned potential proposed, in cells of 100 to 120 atoms that learned potentials quenched. The other methods are single points on them, and PBEsol's and RPBE's are scaled to their own volumes. This missed its check. In 16 scored cases in glasses of metals alone, the main method's mean barrier was on average 48% from the measured activation energy of diffusion (Hahn et al., 1987; Dörner and Mehrer, 1991; Sharma et al., 1994; Faupel et al., 2003; Rigoni et al., 2024), and too low in all, where our mark was 20%. So these single hops' barriers and rates shouldn't be taken for those of long-range diffusion. Changes between guests in one glass were off by a mean of 0.18 eV, or 65% of their measured size, and 8 of the 8 over 0.3 eV had the right sign. Ag's mean barrier in CuZr was 32% over a doubtful measurement that we had set aside beforehand. No solution energy was checked. Sites differ, so in nitrides and carbides a case's mean solution energy has a standard error of about 0.24 eV (34% of its typical size), and its mean barrier one of 0.23 eV (18%). In other hosts those are 0.16 eV (26%) and 0.18 eV (16%)."], "members": [{"member": "amorphous Co₅₀Ta₅₀"}, {"member": "amorphous Ni₅₀Ta₅₀", "r²SCAN": -1.56, "PBEsol": -1.65, "RPBE": -1.38}, {"member": "amorphous Cu₅₀Ta₅₀", "note": "Its record has doubts on 1 of 6 places.", "r²SCAN": -1.36, "PBEsol": -1.38, "RPBE": -1.04}, {"member": "amorphous Ru₅₀Ta₅₀", "r²SCAN": -1.73, "PBEsol": -1.85, "RPBE": -1.54}]}, {"quantity": "the mean barrier of the lowest single hop that was found from where it came to rest, in eV", "methods_and_checks": ["Plane-wave PAW DFT, on paths that a learned potential proposed, in cells of 100 to 120 atoms that learned potentials quenched. The other methods are single points on them, and PBEsol's and RPBE's are scaled to their own volumes. This missed its check. In 16 scored cases in glasses of metals alone, the main method's mean barrier was on average 48% from the measured activation energy of diffusion (Hahn et al., 1987; Dörner and Mehrer, 1991; Sharma et al., 1994; Faupel et al., 2003; Rigoni et al., 2024), and too low in all, where our mark was 20%. So these single hops' barriers and rates shouldn't be taken for those of long-range diffusion. Changes between guests in one glass were off by a mean of 0.18 eV, or 65% of their measured size, and 8 of the 8 over 0.3 eV had the right sign. Ag's mean barrier in CuZr was 32% over a doubtful measurement that we had set aside beforehand. No solution energy was checked. Sites differ, so in nitrides and carbides a case's mean solution energy has a standard error of about 0.24 eV (34% of its typical size), and its mean barrier one of 0.23 eV (18%). In other hosts those are 0.16 eV (26%) and 0.18 eV (16%)."], "members": [{"member": "amorphous Co₅₀Ta₅₀"}, {"member": "amorphous Ni₅₀Ta₅₀", "r²SCAN": 1.23, "PBEsol": 1.19, "RPBE": 1.12}, {"member": "amorphous Cu₅₀Ta₅₀", "note": "Its record has doubts on 1 of 6 places.", "r²SCAN": 0.74, "PBEsol": 0.69, "RPBE": 0.59}, {"member": "amorphous Ru₅₀Ta₅₀", "r²SCAN": 1.13, "PBEsol": 1.12, "RPBE": 1.04}]}, {"quantity": "the mean energy at that hop's top, against the guest's element, in eV", "methods_and_checks": ["Plane-wave PAW DFT, on paths that a learned potential proposed, in cells of 100 to 120 atoms that learned potentials quenched. The other methods are single points on them, and PBEsol's and RPBE's are scaled to their own volumes. This missed its check. In 16 scored cases in glasses of metals alone, the main method's mean barrier was on average 48% from the measured activation energy of diffusion (Hahn et al., 1987; Dörner and Mehrer, 1991; Sharma et al., 1994; Faupel et al., 2003; Rigoni et al., 2024), and too low in all, where our mark was 20%. So these single hops' barriers and rates shouldn't be taken for those of long-range diffusion. Changes between guests in one glass were off by a mean of 0.18 eV, or 65% of their measured size, and 8 of the 8 over 0.3 eV had the right sign. Ag's mean barrier in CuZr was 32% over a doubtful measurement that we had set aside beforehand. No solution energy was checked. Sites differ, so in nitrides and carbides a case's mean solution energy has a standard error of about 0.24 eV (34% of its typical size), and its mean barrier one of 0.23 eV (18%). In other hosts those are 0.16 eV (26%) and 0.18 eV (16%)."], "members": [{"member": "amorphous Co₅₀Ta₅₀"}, {"member": "amorphous Ni₅₀Ta₅₀", "r²SCAN": -0.33, "PBEsol": -0.47, "RPBE": -0.26}, {"member": "amorphous Cu₅₀Ta₅₀", "note": "Its record has doubts on 1 of 6 places.", "r²SCAN": -0.62, "PBEsol": -0.68, "RPBE": -0.45}, {"member": "amorphous Ru₅₀Ta₅₀", "r²SCAN": -0.59, "PBEsol": -0.73, "RPBE": -0.5}]}]}